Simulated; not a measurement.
{"formula": "Ca4Ta2O9", "space_group": "P6_3/m", "property": "band gap", "method": {"name": "HSE06, without phonons or spin–orbit coupling, but for the values that name the coupling", "program": "dft"}, "notes": ["The change that spin–orbit coupling makes to the gap is from HSE06 made self-consistent with it."], "caution": "The crystal's structure or ground state is in some doubt; see the notes after the results.", "structure": {"cell": {"a": 5.655, "c": 15.022}, "sites": [["Ca", "2a", 0, 0, 0.25], ["Ca", "2b", 0, 0, 0], ["Ca", "4f", "1/3", "2/3", 0.1424], ["Ta", "4f", "1/3", "2/3", 0.6499], ["O", "6h", 0.428, 0.0329, 0.25], ["O", "12i", 0.057, 0.3437, 0.598]], "relaxed_in": "r²SCAN", "starting_structure": "a calculated one from the Alexandria database"}, "values": {"band_gap_eV": 6.16, "gap_type": "indirect", "valence_top_at": "M", "conduction_bottom_at": "Γ", "least_direct_gap_eV": 6.28, "least_direct_gap_at": "Γ", "band_gap_with_spin_orbit_eV": 6.13, "least_direct_gap_with_spin_orbit_eV": 6.23}, "ground_state": {"method": "r²SCAN", "program": "dft", "energy_above_hull_meV_per_atom": 34, "band_gap_eV": 5.07, "band_gap_with_spin_orbit_eV": 5.03, "magnetic_order": "none"}, "notes_on_the_results": {"notes": ["The remaining notes are on the crystal's structure and ground state.", "The crystal's relaxation began in space group P-3 with 30 atoms in the primitive cell, and ended within 0.03 Å of the higher symmetry of space group P6_3/m.", "The crystal lies 34 meV per atom above another structure of this formula, one from the Materials Project in space group P2_1/c."], "on_the_method": {"known_error": "In our tests on 35 oxides of early transition metals to which it gave over 4 eV, HSE06's gap was always wider than the measured one, mostly an edge of absorption, by 1.0 eV on average."}}, "run_times": {"this_property": ["HSE06 single point with band energies, 2 runs (30 atoms): 23 s (12 k-points, bands at 2 k-points) and 25 s (9 k-points, bands at 1 k-point) on 16 vCPUs (AMD EPYC).", "HSE06+SOC single point with band energies (30 atoms, 9 k-points, bands at 1 k-point): 99 s on 32 vCPUs (AMD EPYC).", "Together these used 66 vCPU-minutes."]}}